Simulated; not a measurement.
{"formula": "Sc3TaO7", "space_group": "C222_1", "property": "piezoelectric response", "method": {"name": "r²SCAN, from the Berry phases and stresses of strained cells, the Born charges and the vibrations at Γ, at 0 K", "program": "dft", "known_error": "In our tests of r²SCAN on three crystals like wurtzite, d₃₃ was 2 to 20% from the measured one, and a soft crystal's coefficients, or those whose electrons' and atoms' parts largely cancel, can be much further off."}, "notes": ["The values leave out spin–orbit coupling.", "The remaining notes are on the crystal's structure and ground state.", "In a wide-gap oxide of Ti, V, Nb, Ta, Mo or W, the gap in r²SCAN is typically 0 to 15% below the measured edge of absorption, by our tests."], "caution": "Some of these results are doubtful; see the notes after them.", "values": {"largest_longitudinal_e_C_per_m2": null, "largest_longitudinal_d_pC_per_N": null, "largest_shear_d_pC_per_N": null, "size_of_hydrostatic_d_pC_per_N": null, "largest_longitudinal_g_mV_m_per_N": null, "largest_thickness_coupling_k2_percent": null, "largest_shear_thickness_coupling_k2_percent": null, "largest_clamped_film_e31f_C_per_m2": null, "largest_harvesting_figure_GPa": null, "e_C_per_m2": null, "d_pC_per_N": null}, "structure": {"cell": {"a": 7.227, "b": 10.016, "c": 7.079}, "sites": [["Sc", "4a", 0.0466, 0, 0], ["Sc", "8c", 0.2302, 0.2649, 0.2396], ["Ta", "4a", 0.5034, 0, 0], ["O", "4b", 0, 0.1453, 0.25], ["O", "4b", 0, 0.417, 0.25], ["O", "4b", 0, 0.8743, 0.25], ["O", "8c", 0.1805, 0.367, 0.943], ["O", "8c", 0.2148, 0.3749, 0.5269]], "relaxed_in": "r²SCAN", "starting_structure": "a guess, made by putting other elements into another crystal's structure, and relaxing or resizing it with learned potentials"}, "ground_state": {"method": "r²SCAN", "program": "dft", "energy_above_hull_meV_per_atom": 95, "magnetic_order": "none"}, "notes_on_the_results": {"notes": ["No reliable coefficients were found. A vibration at Γ is imaginary, at 59i cm⁻¹, so in r²SCAN the crystal would distort, unless zero-point motion or heat holds it. The response to a strain is given only at a minimum. That vibration's kinetic energy is 73% Sc and 23% O. Moving the atoms along the vibration at 59i cm⁻¹ would lower the space group to P2_1.", "The remaining notes are on the crystal's structure and ground state.", "Learned potentials relaxed some other structures of this formula and put them higher, and DFT didn't calculate them, so one may still be lower."]}, "run_times": {"this_property": ["r²SCAN DFPT Γ-point phonons, permittivity and Born charges with their ground state (22 atoms, 48 k-points, further k-points of its own for the field's response): 62 s on 16 vCPUs (AMD EPYC)."]}}